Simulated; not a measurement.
{"material": "amorphous SiO₂/largely crystalline HfO₂ with an oxide layer of 50% Sc and 50% Zr", "family": "dipole layers between amorphous silica and largely crystalline hafnia", "design": {"dopant": "Sc", "codopant": "Zr", "share": 50}, "added_cations_1e14_per_cm2": {"Sc": 3.63, "Zr": 3.63}, "method": "Learned potentials made this structure. NEP89 quenched the two films, and PET-MAD relaxed them, and then, with every mass set to 25 u, melted the middle of the stack at 5000 K, held it at 3200 K for 4.5 ps, cooled it to 1400 K in 9 ps and then to 100 K, and relaxed it. r²SCAN at 500 eV (PAW, Γ point, dipole correction) then relaxed it for up to 12 steps, towards 0.12 eV/Å. Atoms tagged 0 stayed where the potentials put them, and those tagged 2 moved as one body. The undoped stacks' and crystalline oxides' values were calculated beforehand in the DFT code, with the same PAW files. A threshold shift is the vacuum step of a blank, which is the same stack with a layer of HfO₂, less this stack's.", "check_against_measurements": "This method missed its check: for six elements, differences between mean shifts were 0.32 V off, where 0.25 was allowed and predicting no change gives 0.44. That supports a large change's direction, and not its size. The other quantities are unchecked. Measured with Sc alone, in other stacks: −0.05 V for a whole film of its oxide, with fixed charge taken out (Adachi et al., ECS Transactions 11(4), 157, 2007). No measured shift was compared for Zr.", "limits": "There is no silicon channel, gate metal or fixed charge, and the layer was put at the interface by hand. The potentials have no explicit long-range electrostatics. PET-MAD's energies favour large dipoles more than r²SCAN's do, so it probably exaggerates differences between layers. The slab's free faces can set its gap. The melt's height is fixed by an assumed volume for each oxide, which the added thickness mostly repeats.", "note": "This is one small glass. Its step scatters from glass to glass by 0.6 to 1.2 V, depending on the layer, so only the mean of many is a prediction. A state's shares are as the DFT code divides it among the atoms, and another division would give other shares.", "zero_of_the_shifts": "The blank only adds HfO₂ to HfO₂, which should shift nothing, yet its vacuum step lies 0.26 ± 0.05 V from that of the stack with no layer, for an unknown cause. So the zero of these shifts is unsure by about that much, and those from the blank were mostly more negative than the measured ones. This layer's mean shift is negative from the blank and positive from the stack with no layer, so the calculation doesn't show which way it moves a threshold.", "threshold_shift_of_all_cells_V": {"mean": -0.01, "standard_error": 0.059, "cells": 127, "mean_from_the_stack_with_no_layer": 0.251}, "r2SCAN": {"vacuum_step_hafnia_less_silica_eV": 0.192, "slab_gap_eV": 4.053, "highest_filled_state_shares": {"O": 0.95, "Si": 0.0, "Hf": 0.04, "Sc": 0.0, "Zr": 0.0}, "lowest_empty_state_shares": {"O": 0.71, "Si": 0.26, "Hf": 0.01, "Sc": 0.02, "Zr": 0.01}, "threshold_shift_V": -1.685, "largest_force_left_eV_per_angstrom": 0.179, "dopants": {"Sc": {"effective_coordination_number": 4.43, "oxygen_bond_angstrom": 2.06, "share_of_its_oxygens_on_Si": 0.0, "share_of_its_oxygens_on_Hf": 0.82}, "Zr": {"effective_coordination_number": 5.08, "oxygen_bond_angstrom": 2.068, "share_of_its_oxygens_on_Si": 0.0, "share_of_its_oxygens_on_Hf": 0.84}}, "Si_O_Si_bridges": 47, "oxygens_on_one_Si": 2, "O_O_bonds": 0}, "HSE06_on_that_structure": {"vacuum_step_hafnia_less_silica_eV": 0.158, "slab_gap_eV": 5.002}, "structure_from_the_learned_potentials": {"cell_angstrom": [10.5, 10.5, 29.0], "elements": "O Si Si O O Si Si O O Si O O Si O O O O O Si O O O O O O O O O Si O O Si O O O Si Si O O O Si O O O Si O O Si O O Si Si Si O Si O O O O Si O O Si Si Si O Si Si O O O O Hf Hf O Hf Hf O O O Hf Hf O O O O O O O O O O Hf O O O Hf Hf Hf O O O O O O Hf O Hf O O O O O O O O O Hf Hf Hf O O O Hf O O O Hf O O Hf Hf Hf O O Hf O O Hf O O Hf O Hf O O Sc O O Zr O O O O Zr O Sc Zr O O Zr O O O Sc Sc", "tags": "1000101111101001001100001010101011101111000010000101110001101010001001101211121122121222121222211212211122211212112222212111111212112122221111221111111111111111111111", "positions_angstrom": [[10.14, 10.476, 10.011], [2.773, 7.508, 6.06], [5.548, 6.995, 6.865], [3.584, 1.217, 7.806], [2.61, 1.945, 10.015], [3.217, 6.475, 8.571], [10.416, 4.928, 10.54], [2.603, 2.713, 12.437], [4.216, 10.29, 10.013], [4.462, 9.951, 11.586], [8.252, 2.521, 9.194], [2.497, 7.604, 7.66], [2.117, 1.204, 12.889], [8.548, 8.969, 5.903], [0.393, 4.509, 6.639], [10.256, 8.793, 12.1], [6.854, 7.806, 7.377], [10.115, 5.268, 9.002], [3.905, 1.23, 9.354], [4.54, 8.359, 11.717], [9.142, 8.653, 8.473], [6.147, 5.694, 6.103], [2.276, 0.732, 5.673], [8.913, 0.657, 7.44], [1.321, 4.18, 10.698], [10.33, 0.14, 5.295], [0.691, 0.862, 12.145], [8.212, 4.478, 7.346], [10.068, 10.355, 11.639], [4.796, 1.503, 5.523], [9.189, 4.057, 11.126], [2.027, 4.667, 6.593], [3.121, 6.704, 10.152], [8.535, 0.114, 12.19], [5.232, 2.102, 9.731], [0.05, 9.358, 8.893], [5.316, 3.724, 9.55], [3.315, 0.178, 12.427], [5.969, 10.49, 12.113], [2.016, 7.778, 12.147], [6.69, 4.342, 6.804], [7.545, 0.778, 5.179], [4.416, 7.71, 5.908], [2.776, 3.269, 6.183], [7.247, 0.648, 11.323], [5.593, 3.934, 7.946], [2.401, 5.958, 5.625], [9.656, 5.201, 7.455], [9.346, 6.672, 6.844], [7.321, 2.234, 11.613], [8.824, 0.057, 5.908], [2.645, 3.303, 10.913], [0.691, 7.756, 11.252], [0.901, 8.275, 9.748], [1.202, 10.078, 6.0], [2.55, 5.073, 8.081], [4.798, 6.534, 8.225], [10.486, 6.321, 11.356], [3.955, 4.154, 10.356], [6.364, 1.635, 5.936], [6.63, 4.333, 10.288], [6.475, 1.238, 7.518], [7.881, 3.336, 10.56], [3.366, 1.736, 6.29], [7.773, 1.135, 8.502], [0.888, 9.844, 7.591], [3.459, 7.141, 11.682], [8.456, 7.984, 7.168], [6.737, 3.186, 5.691], [7.189, 4.402, 15.616], [7.354, 0.194, 9.777], [1.851, 8.677, 5.407], [4.597, 3.34, 19.698], [4.62, 2.191, 23.395], [6.314, 9.547, 20.208], [8.33, 3.304, 19.596], [9.639, 6.022, 18.338], [2.868, 1.042, 23.819], [10.045, 2.276, 19.646], [1.291, 5.868, 14.728], [2.866, 10.108, 22.292], [6.372, 10.107, 22.29], [8.211, 6.848, 19.419], [4.619, 3.444, 21.813], [8.639, 4.352, 17.861], [6.371, 8.734, 23.76], [9.87, 8.733, 23.771], [8.13, 8.696, 21.808], [0.225, 8.952, 15.451], [2.867, 6.295, 23.82], [7.809, 9.84, 17.966], [4.619, 0.719, 22.004], [9.867, 4.853, 22.296], [8.119, 5.972, 22.0], [6.37, 1.042, 23.818], [7.2, 7.559, 16.816], [7.469, 6.335, 15.21], [4.619, 7.441, 23.392], [3.302, 6.331, 14.724], [1.111, 8.695, 21.808], [8.121, 3.446, 21.811], [8.786, 6.135, 13.719], [4.95, 7.041, 18.758], [8.193, 8.496, 14.605], [1.118, 0.722, 22.003], [2.866, 4.855, 22.298], [4.618, 5.969, 22.005], [1.148, 3.398, 19.543], [6.423, 4.114, 20.136], [6.371, 3.483, 23.766], [2.79, 2.24, 19.943], [8.121, 0.722, 22.0], [2.457, 7.559, 19.514], [2.962, 4.74, 20.134], [1.118, 3.444, 21.816], [2.865, 8.734, 23.76], [6.369, 6.294, 23.819], [8.121, 2.189, 23.394], [6.369, 4.856, 22.295], [2.149, 9.915, 15.65], [4.62, 8.694, 21.808], [4.941, 1.634, 18.655], [2.871, 10.048, 20.062], [4.488, 8.682, 19.729], [4.732, 9.583, 17.991], [9.939, 4.825, 20.084], [7.611, 2.041, 18.156], [8.121, 7.441, 23.391], [5.407, 6.372, 15.191], [9.865, 3.481, 23.77], [1.081, 9.029, 19.448], [2.974, 0.961, 18.299], [1.116, 7.442, 23.392], [1.162, 5.11, 17.989], [9.866, 6.29, 23.82], [9.869, 10.103, 22.294], [9.869, 1.038, 23.821], [1.117, 5.97, 22.004], [3.18, 5.996, 18.456], [1.578, 10.004, 17.747], [10.095, 8.142, 18.249], [8.895, 8.905, 16.524], [2.869, 3.484, 23.771], [1.118, 2.188, 23.398], [5.884, 9.693, 15.662], [9.868, 9.811, 20.218], [7.202, 10.163, 14.341], [3.816, 6.037, 12.75], [9.428, 6.654, 16.212], [10.317, 7.116, 14.403], [4.466, 4.377, 17.948], [3.529, 0.682, 16.416], [1.806, 0.964, 14.42], [6.08, 2.159, 15.966], [6.144, 0.591, 17.261], [10.1, 3.203, 15.734], [5.16, 3.964, 16.092], [8.282, 2.805, 16.344], [1.746, 2.536, 17.683], [3.321, 6.878, 16.717], [8.167, 8.774, 19.671], [8.262, 0.56, 15.726], [3.335, 4.322, 15.376], [3.073, 8.434, 14.764], [5.206, 7.957, 16.718], [1.388, 3.861, 16.176]]}, "structure_after_r2SCAN": {"cell_angstrom": [10.5, 10.5, 29.0], "elements": "O Si Si O O Si Si O O Si O O Si O O O O O Si O O O O O O O O O Si O O Si O O O Si Si O O O Si O O O Si O O Si O O Si Si Si O Si O O O O Si O O Si Si Si O Si Si O O O O Hf Hf O Hf Hf O O O Hf Hf O O O O O O O O O O Hf O O O Hf Hf Hf O O O O O O Hf O Hf O O O O O O O O O Hf Hf Hf O O O Hf O O O Hf O O Hf Hf Hf O O Hf O O Hf O O Hf O Hf O O Sc O O Zr O O O O Zr O Sc Zr O O Zr O O O Sc Sc", "tags": "1000101111101001001100001010101011101111000010000101110001101010001001101211121122121222121222211212211122211212112222212111111212112122221111221111111111111111111111", "positions_angstrom": [[10.235, 10.551, 9.982], [2.773, 7.508, 6.06], [5.548, 6.995, 6.865], [3.584, 1.217, 7.806], [2.591, 2.0, 9.99], [3.217, 6.475, 8.571], [10.402, 4.956, 10.547], [2.698, 2.745, 12.429], [4.198, 10.283, 9.899], [4.47, 9.943, 11.469], [8.252, 2.527, 9.175], [2.497, 7.604, 7.66], [2.237, 1.237, 12.909], [8.548, 8.969, 5.903], [0.393, 4.509, 6.639], [10.47, 8.924, 12.077], [6.854, 7.806, 7.377], [10.115, 5.268, 9.002], [3.885, 1.256, 9.352], [4.474, 8.363, 11.582], [9.142, 8.653, 8.473], [6.147, 5.694, 6.103], [2.276, 0.732, 5.673], [8.913, 0.657, 7.44], [1.327, 4.245, 10.76], [10.33, 0.14, 5.295], [0.715, 0.979, 12.282], [8.212, 4.478, 7.346], [10.198, 10.44, 11.609], [4.796, 1.503, 5.523], [9.197, 4.044, 11.127], [2.027, 4.667, 6.593], [3.102, 6.665, 10.157], [8.634, 0.133, 12.166], [5.224, 2.11, 9.732], [0.05, 9.358, 8.893], [5.322, 3.726, 9.555], [3.285, 0.162, 12.264], [5.955, 10.466, 11.962], [2.001, 7.475, 12.242], [6.69, 4.342, 6.804], [7.545, 0.778, 5.179], [4.416, 7.71, 5.908], [2.776, 3.269, 6.183], [7.279, 0.612, 11.327], [5.593, 3.934, 7.946], [2.401, 5.958, 5.625], [9.656, 5.201, 7.455], [9.346, 6.672, 6.844], [7.351, 2.202, 11.597], [8.824, 0.057, 5.908], [2.651, 3.343, 10.914], [0.704, 7.736, 11.278], [0.936, 8.305, 9.772], [1.202, 10.078, 6.0], [2.55, 5.073, 8.081], [4.798, 6.534, 8.225], [10.344, 6.403, 11.22], [3.962, 4.176, 10.337], [6.364, 1.635, 5.936], [6.644, 4.319, 10.286], [6.475, 1.238, 7.518], [7.891, 3.318, 10.558], [3.366, 1.736, 6.29], [7.773, 1.135, 8.502], [0.888, 9.844, 7.591], [3.53, 7.064, 11.691], [8.456, 7.984, 7.168], [6.737, 3.186, 5.691], [8.098, 4.591, 15.805], [7.426, 0.18, 9.77], [1.851, 8.677, 5.407], [5.786, 3.549, 19.681], [5.859, 2.325, 23.428], [7.541, 9.732, 20.242], [9.588, 3.432, 19.653], [10.855, 6.16, 18.374], [4.108, 1.176, 23.852], [11.3, 2.402, 19.674], [2.483, 5.808, 15.035], [4.105, 10.242, 22.324], [7.611, 10.241, 22.323], [9.388, 6.937, 19.441], [5.858, 3.578, 21.846], [9.846, 4.475, 17.903], [7.61, 8.868, 23.793], [11.108, 8.867, 23.804], [9.369, 8.83, 21.841], [1.257, 8.967, 15.564], [4.106, 6.429, 23.853], [8.95, 9.865, 18.077], [5.858, 0.853, 22.037], [11.106, 4.987, 22.329], [9.358, 6.106, 22.033], [7.609, 1.176, 23.851], [8.275, 7.614, 16.853], [8.55, 6.494, 15.202], [5.858, 7.575, 23.425], [4.513, 6.42, 14.746], [2.35, 8.829, 21.841], [9.36, 3.58, 21.844], [10.048, 6.234, 13.858], [6.107, 7.318, 18.739], [9.197, 8.619, 14.677], [2.357, 0.856, 22.036], [4.105, 4.988, 22.331], [5.857, 6.103, 22.038], [2.4, 3.512, 19.566], [7.654, 4.177, 20.141], [7.61, 3.617, 23.799], [4.097, 2.339, 19.87], [9.36, 0.856, 22.033], [3.649, 7.715, 19.565], [4.19, 4.894, 20.149], [2.357, 3.578, 21.849], [4.104, 8.868, 23.793], [7.608, 6.428, 23.852], [9.36, 2.323, 23.426], [7.608, 4.989, 22.328], [3.066, 9.988, 15.589], [5.859, 8.828, 21.841], [6.096, 2.136, 18.13], [4.072, 10.22, 20.079], [5.698, 8.918, 19.771], [5.873, 9.956, 18.066], [11.165, 4.935, 20.117], [8.862, 2.167, 18.179], [9.36, 7.575, 23.424], [6.531, 6.882, 14.925], [11.104, 3.615, 23.802], [2.298, 9.186, 19.493], [4.201, 1.073, 18.149], [2.355, 7.576, 23.425], [2.385, 5.253, 18.03], [11.105, 6.424, 23.853], [11.108, 10.237, 22.326], [11.108, 1.172, 23.854], [2.356, 6.104, 22.037], [4.338, 6.202, 18.452], [2.773, 10.091, 17.734], [11.298, 8.243, 18.356], [9.968, 8.959, 16.564], [4.108, 3.618, 23.804], [2.357, 2.322, 23.431], [7.012, 9.872, 15.793], [11.09, 9.963, 20.259], [8.333, 10.37, 14.498], [4.181, 6.058, 12.707], [10.525, 6.742, 16.329], [11.624, 7.124, 14.593], [5.666, 4.684, 18.008], [4.443, 0.808, 16.172], [2.255, 0.962, 14.456], [7.534, 2.09, 15.792], [7.512, 0.71, 17.341], [11.237, 3.375, 15.705], [6.247, 3.666, 16.342], [9.442, 3.077, 16.39], [2.953, 2.685, 17.682], [4.51, 7.117, 16.688], [9.419, 8.854, 19.75], [9.529, 0.476, 15.896], [4.666, 4.428, 15.418], [3.716, 8.4, 14.561], [6.367, 8.153, 16.756], [2.543, 3.998, 16.18]]}, "run_times": ["melt and quench of 2 cells with the learned potential PET-MAD, 64 runs (166 atoms): 2,042 to 5,586 s each on 4 vCPUs (AMD EPYC, Intel Xeon).", "r²SCAN relaxation, 128 runs (166 atoms): 121 to 901 s each on 16 vCPUs (AMD EPYC, Intel Xeon).", "HSE06 single point, 4 runs (166 atoms): 577 to 1,641 s each on 16 vCPUs (AMD EPYC, Intel Xeon)."]}